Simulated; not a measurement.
{"film": "amorphous Ga–Zn oxide (Ga:Zn = 1:2)", "defect": "one added Cl", "series": "Added Cl atoms in amorphous Ga–Zn oxide (Ga:Zn = 1:2), from site to site", "method": "Plane-wave PAW DFT in our DFT code, at the one k-point (¼, ¼, ¼) and at the film's own fixed lattice. r²SCAN found the structures, with the middle of a smooth cutoff at 330 eV in the searches and then at 540 eV. HSE06, DD-PBE0 and HISS are single points at those structures, at 510 eV. DD-PBE0 has 1/ε∞ = 0.302 of exact exchange, by the film's calculated ε∞, and HISS is a double range-separated hybrid. An even number of electrons was relaxed without spin, and then tested for a lower magnetic state in r²SCAN, but not in the hybrids. \"HSE06, relaxed\" is no single point, but has each structure converged again in HSE06. At each charge DFT relaxed starting structures about the site. Where a first round of those gave a form of the wanted sort, with an even number of electrons, a learned potential proposed more. The lowest form of that sort was taken, which needn't be the lowest in the cell. Where hops were searched, it then settled, step by step, into any lower minimum that it reaches with its charge kept, either over less than 0.2 eV or, if that minimum is no hop away, by a way no higher than its lowest hop. The film wasn't annealed about it. Only the ion Cl⁻ was searched, between the film's atoms or in the place of an O that it pushes out. The first starts lay within about 3.5 Å of the chosen O, and were followed wherever they relaxed to. A formation energy has the Fermi level at the same method's conduction edge, counts Cl from ½Cl₂ at rest, and has Kumagai and Oba's correction for a charge's images. The edges are from a 2×2×2 mesh through Γ. Electrons that spread over more than a quarter of the atoms are the band's, and give no value. Atoms' charges and spins, lengths and harmonic wavenumbers are r²SCAN's, the last with all but the defect's own atoms held. A free energy adds the ideal gases, those atoms' modes and an O₂'s spin states, less the chosen O's three modes for each O of the film that those atoms include or replace, and no other change in the film's vibrations or edges. To see whether the glass itself had relaxed, each of r²SCAN's forms was undone and relaxed, which can miss a gain. A form one hop away wasn't, and may include one. It's the end of a hop that was recorded, and others may end lower. In, Ga and Zn count as bonded to O, F or N within 2.65, 2.35 and 2.5 Å, and to Cl within 0.35 more. Two anions are bonded within 2.1 Å, or 2.3 with Cl. A metal's count of O leaves out an added O₂. Its bond to O is broken or made if it passes that length by 0.15 Å on both sides. Coordinates are in Å from the middle of the defect's anions, or from the O that has most of a lone hole, as are a form's distances to the chosen site and to other forms. The film's change leaves out any atom that is added or taken out, with its bonds.", "film's_making": "The film is modelled by 7 cubic, periodic and stoichiometric cells of 156 atoms, with no surface and no hydrogen of their own. A learned potential cooled each from a melt, at 30 K/ps from 1,900 to 700 K, at no pressure. Most compositions were cooled more slowly, but those like this one then tend to crystallise. 1 more of this film's cells was dropped for beginning to crystallise. r²SCAN relaxed the cells to zero pressure, though a cube keeps a shear stress of about 1 GPa, and aged them: it put a vacancy (neutral, and +2) or a proton at each O, or a hydride beside each metal atom, relaxed, undid that and relaxed again, and kept any form that was over 0.04 eV lower with no O–O or metal–metal bond. A wider search can still find lower ones. A sputtered or ALD film isn't made so, and its structure may differ.", "known_errors": "At 30 sites of ten such defects in three compositions, r²SCAN's search was repeated with up to twice the starts and other random shakes. Of their 55 forms, 51 kept their energy within 0.05 eV. The other four differed by 0.3 to 0.5 eV (20 to 35% of r²SCAN's mean gap), two each way, so a search can miss a lower form. In cells four times as large, relaxed again in r²SCAN at the lower cutoff and with no new search, 55 formation energies moved by 0.13 eV, and 39 levels by 0.12 (root mean squares; both about 9% of that gap). Those of charged added O, of two holes and of two trapped electrons moved by up to 0.5. At the same structures, 16 r²SCAN levels differed in VASP by 0.04 eV, and 47 formation energies by 0.08 (root mean squares; 3 and 6% of that gap).", "lab_check": "No energy or level of this defect in an amorphous film was compared with a measurement, so those and their trends with composition are unchecked. In crystals, the enthalpies of making ZnCl₂, GaCl₃ and InCl₃ from their metals' oxides and Cl₂, with O₂ given off, were compared with measured ones, at 298 K and with r²SCAN's harmonic modes. HSE06's were 0.06 eV off for each Cl (a root mean square; 25% of these small enthalpies), within our bar of 0.2 eV, r²SCAN's 28%, DD-PBE0's 24% and HISS's 9%. HSE06's changes between metals were off by 12% of the measured changes, within our bar of 50%. None has dispersion, which would lower these open crystals, so errors may cancel there. HSE06's gap of amorphous InGaZnO₄ is 21% under measured ones, and DD-PBE0's and HISS's are 8 to 9% over.", "cell": {"atoms": "Ga24 Zn48 O84", "side_Å": 12.67, "film's_density_g/cm³": 5.14}, "site": "cell 5, site 116, an O that was chosen at random, apart from its cell's others, though its defect then led to a lower form of the cell", "cell's_gap_eV": {"r²SCAN": 1.62, "HSE06": 2.83, "DD-PBE0": 4.05, "HISS": 3.74, "HSE06, relaxed": 2.86}, "calculated_static_permittivity_in_the_correction": 10.6, "charges": [{"charge": "−1", "starting_structures": "54", "it_is": "a chloride ion", "its_anions": [{"atom": "Cl", "its_metals_(and_how_many_O_each_has)": "Zn at 2.30 Å (3 O), Zn at 2.40 Å (3 O)", "Bader_charge_e": -0.66}], "from_the_chosen_site_Å": 6.07, "film's_change": {"furthest_move": "O by 1.32 Å", "move_over_0.5_Å": "1 O", "bonds_broken": "1 Zn–O"}, "atoms_within_3.5_Å_xyz": "Cl 0.00 0.00 0.00; Zn 1.60 0.92 -1.37; Zn -1.70 0.51 -1.61; O 1.90 -1.82 1.45; Ga -2.76 -0.64 1.17; O -3.11 0.12 -0.39; O -1.46 2.37 -1.67; O 1.85 -0.65 -2.60; O -1.95 -2.24 1.47; O 3.30 0.37 -0.47; Zn 3.18 -0.38 1.23; Zn -0.84 3.38 -0.20", "its_own_atoms'_wavenumbers_cm⁻¹": [239, 217, 62], "formation_energy_eV": {"r²SCAN": -2.12, "HSE06": -2.1, "DD-PBE0": -2.71, "HISS": -2.74, "HSE06, relaxed": -2.11}, "of_which_the_images'_correction_in_r²SCAN_eV": 0.16, "to_add_for_a_free_energy_eV": {"against": "1 bar of Cl₂", "100 °C": 0.32}}], "notes": ["Adding this defect and undoing it lowered the cell by 0.21 eV in r²SCAN, so the search began again from the lower cell, in which the chosen O may have moved, and all values are counted from that."], "note_on_the_runs": "A run of rough relaxations has up to four, with the time of all and the steps of the longest.", "run_times": ["rough r²SCAN relaxations of a search, in our DFT code, 33 runs (156 to 157 atoms): 55 to 1,592 s each on 4 vCPUs (AMD EPYC, AMD EPYC 9755, Intel Xeon).", "relaxations with a learned potential, and not DFT, 2 runs (157 atoms): 5 to 6 s each on one shared H100.", "r²SCAN relaxation and single point, in our DFT code, 6 runs (156 to 157 atoms): 117 to 824 s each on 8 vCPUs (AMD EPYC, Intel Xeon, Intel Xeon 6975P-C).", "single points in HSE06, DD-PBE0, HISS, with the search for lower states, in our DFT code, 3 runs (156 to 157 atoms): 37 to 58 s each on one H100.", "HSE06 relaxation and single point, in our DFT code, 3 runs (156 to 157 atoms): 21 to 24 s each on one H100.", "r²SCAN force constants by finite differences, in our DFT code, 4 runs (156 to 157 atoms): 168 to 525 s each on 8 vCPUs (Intel Xeon).", "the molecule Cl₂ in each method, with its modes, in our DFT code (2 atoms): 122 s on 8 vCPUs (AMD EPYC).", "single points in r²SCAN, HSE06, DD-PBE0, HISS, with the search for lower states, in our DFT code (156 atoms): 108 s on one H100.", "single points in HSE06, with the search for lower states, in our DFT code (156 atoms): 33 s on one H100."]}